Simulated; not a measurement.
{"formula": "Sr3SbBO3", "space_group": "P6_3/mmc", "property": "relaxed structure and formation energy", "method": {"name": "r²SCAN", "program": "dft", "known_error": "On oxides and halides in our tests, it missed measured formation enthalpies by 0.07 eV per atom and volumes by 1% on average. Its competing phases and elements may have used any of our builds. Put on one zero, their energies agreed within 0.13 meV per atom in nine of ten, but about one magnetic run in fifty ended in another state."}, "notes": ["A learned potential took the relaxation's first steps, and DFT finished it. No distortion of lower symmetry was looked for, except any that an order of spins or orbitals brings, so the crystal may be unstable against one.", "The values with spin–orbit coupling rest on a further run, with no atom moved. All the others leave it out.", "The hull is built from a list of measured and predicted phases of these elements, in the same method. Most of those were relaxed by a learned potential and then loosely by DFT, which in a few left the potential's cell as it was.", "A label such as Sr1 counts that element's sites, in the structure's order.", "Our list of phases has no other structure of this formula, so none was compared.", "The gap in r²SCAN is typically 20 to 30% too narrow, by our tests.", "With spin–orbit coupling a gap in r²SCAN is usually too narrow, so it needn't be nearer the real one than the gap without."], "structure": {"cell": {"a": 5.344, "c": 13.673}, "sites": [["Sr", "2b", 0, 0, 0.25], ["Sr", "4f", "1/3", "2/3", 0.6112], ["Sb", "2a", 0, 0, 0], ["B", "2c", "1/3", "2/3", 0.25], ["O", "6h", 0.4829, 0.9658, 0.25]], "relaxed_in": "r²SCAN", "before_relaxation": {"source": "a calculated one, made by putting other elements into a structure from the Materials Project or the Crystallography Open Database and relaxing it with the learned potential PET-OMat", "space_group": "P6_3/mmc", "cell": {"a": 5.379, "c": 13.804}, "sites": [["Sr", "2b", 0, 0, 0.25], ["Sr", "4f", "1/3", "2/3", 0.6107], ["Sb", "2a", 0, 0, 0], ["B", "2c", "1/3", "2/3", 0.25], ["O", "6h", 0.483, 0.966, 0.25]]}}, "values": {"formation_energy_eV_per_atom": -2.586, "energy_above_hull_meV_per_atom": 0, "cohesive_energy_eV_per_atom": 5.42, "band_gap_eV": 2.59, "gap_is_direct": false, "least_direct_gap_eV": 2.66, "density_g_per_cm3": 4.35, "volume_Å3_per_atom": 21.14, "magnetic_order": "none", "formation_energy_with_spin_orbit_eV_per_atom": -2.586, "band_gap_with_spin_orbit_eV": 2.44, "least_direct_gap_with_spin_orbit_eV": 2.54, "dimensions_of_bonding": 3, "is_polar": false, "nearest_neighbours_Å": {"B–O": 1.38, "Sr–O": 2.55, "Sr–Sb": 3.42}, "neighbours": {"Sr1": "6 O at 2.68 Å and 2 Sb at 3.42 Å", "Sr2": "3 O at 2.55 Å and 3 Sb at 3.44 Å", "Sb": "8 Sr (2 at 3.42 and 6 at 3.44 Å)", "B": "3 O at 1.38 Å", "O": "1 B at 1.38 Å and 4 Sr (2 at 2.55 and 2 at 2.68 Å)"}, "shortest_distances_of_other_pairs_Å": {"Sr–Sr": 3.62}, "lowest_mixture_of_other_formulas": [{"formula": "Sr3(BO3)2", "space_group": "R-3c", "share_of_atoms": 0.633, "formation_energy_eV_per_atom": -3.097, "structure_is_from": "the Materials Project"}, {"formula": "Sr4Sb2O", "space_group": "I4/mmm", "share_of_atoms": 0.207, "formation_energy_eV_per_atom": -1.822, "structure_is_from": "the Materials Project"}, {"formula": "Sr5Sb4", "space_group": "Cmce", "share_of_atoms": 0.148, "formation_energy_eV_per_atom": -1.251, "structure_is_by_analogy": true}, {"formula": "SrB6", "space_group": "Pm-3m", "share_of_atoms": 0.011, "formation_energy_eV_per_atom": -0.527, "structure_is_from": "the Materials Project"}], "energy_above_that_mixture_meV_per_atom": -56}, "notes_on_the_results": {"notes": ["Through its 6 O, Sr1 shares edges with 6 Sr and 3 B, and corners with 6 Sr (Sr–O–Sr 173°). Through its 3 O, Sr2 shares a face with 1 Sr, edges with 3 Sr, and corners with 3 B. Through its 3 O, B shares edges with 3 Sr, and corners with 6 Sr. That count leaves out Sb.", "The formation energy is relative to fcc Sr (ferromagnetic in r²SCAN, unlike the real metal; the moments lower that metal by about 8 meV per Sr atom), rhombohedral Sb, α-rhombohedral B and O₂ molecules.", "The relaxed crystal is itself among the listed phases, one from our own calculations.", "No moments survive from a start with parallel spins.", "The band gap is indirect, from Γ to M. The least direct gap lies at M."]}, "run_times": {"relaxation_and_ground_state": ["r²SCAN single point, 3 runs (16 atoms): from 5 s (32 k-points) to 13 s (147 k-points) on 4 vCPUs, summing to 25 s.", "r²SCAN relaxation (16 atoms, 50 k-points, 5 steps): 35 s on 4 vCPUs (AMD EPYC 7R43).", "r²SCAN single point with band energies (16 atoms, 50 k-points, bands at 39 k-points): 5 s on 16 vCPUs (AMD EPYC 9R45).", "r²SCAN single point with band energies (16 atoms, 50 k-points, bands at 16 k-points): 20 s on 4 vCPUs (Intel Xeon Platinum 8488C).", "r²SCAN+SOC single point with band energies (16 atoms, 32 k-points, bands at 8 k-points): 12 s on 4 vCPUs (AMD EPYC 9R05).", "r²SCAN+SOC single point with band energies (16 atoms, 32 k-points, with a search for the band edges over many further k-points): 15 s on 16 vCPUs (AMD EPYC).", "Together these used 11 vCPU-minutes."]}}